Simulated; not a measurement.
{"formula": "Cs2Al2As2O7", "space_group": "Imm2", "property": "phonon spectrum", "method": {"name": "harmonic phonons by finite displacements in r²SCAN", "program": "The DFT code for the forces and phonopy 4.13 for the interpolation, with our own scripts for the force constants and sums", "known_error": "In our tests of r²SCAN on insulators without moments, the highest optical frequency at Γ, without any longitudinal shift, was typically 1.3% from the measured one (91 crystals) and the entropy at 298 K 1.2% (62), with nine in ten within about 6 and 4%, but one soft polar mode was 30% too low."}, "notes": ["The force constants are from frozen waves at 5 distinct wavevectors, on a superlattice that is at least 10 Å across.", "The LO–TO splitting is from Born charges and ε∞ found by perturbation theory with r²SCAN.", "The optical frequencies at Γ are without the shift of the longitudinal modes.", "The sums over the modes are given whether or not the crystal survives to each temperature, and leave out anharmonicity and thermal expansion.", "An instability between the calculated wavevectors could be missed, as could a weak one to a uniform strain.", "The Debye temperature is that of a Debye spectrum with the same mean frequency, and can lie far from the usual one, which rests on the sound waves.", "The dispersion's lines are in the reciprocal axes of the conventional cell, and run from Γ up to the wave that doubles the primitive cell. A point with * is interpolated, which is least sure for the lowest branches, and can make a real mode imaginary. At ζ = 0 the longitudinal modes have their shift for that direction.", "Wavevectors q are in the reciprocal axes of the conventional cell.", "The remaining notes are on the crystal's structure and ground state.", "The gap in r²SCAN is typically 20 to 30% too narrow, by our tests."], "caution": "Some of these results are doubtful; see the notes after them.", "structure": {"cell": {"a": 5.485, "b": 10.058, "c": 8.894}, "sites": [["Cs", "2a", 0, 0, 0], ["Cs", "2b", 0, 0.5, 0.1463], ["Al", "4d", 0, 0.162, 0.406], ["As", "4d", 0, 0.2984, 0.7269], ["O", "2a", 0, 0, 0.3429], ["O", "4d", 0, 0.1608, 0.6049], ["O", "8e", 0.2433, 0.2464, 0.8437]], "relaxed_in": "r²SCAN", "starting_structure": "a calculated one from the Materials Project"}, "values": {"has_imaginary_modes": null, "highest_frequency_cm-1": 965, "optical_frequencies_at_gamma_cm-1": [22, 37, 52, 53, 54, 75, 77, 81, 120, 122, 140, 171, 199, 245, 268, 280, 288, 296, 305, 335, 355, 374, 503, 509, 546, 554, 597, 602, 657, 734, 736, 754, 796, 875, 878, 940], "highest_longitudinal_frequency_at_gamma_cm-1": 965, "frequencies_at_zone_boundary_cm-1": {"q = (0, 1/2, 1/2)": [29, 33, 36, 45, 49, 55, 62, 63, 78, 84, 108, 121, 130, 132, 142, 209, 230, 242, 278, 283, 295, 338, 357, 362, 377, 463, 530, 548, 551, 591, 624, 668, 735, 736, 784, 825, 869, 881, 955], "q = (0, 0, 1)": [29, 31, 36, 44, 45, 53, 63, 63, 65, 75, 106, 122, 122, 138, 151, 186, 235, 258, 272, 299, 301, 348, 357, 357, 373, 439, 543, 552, 556, 571, 624, 682, 735, 736, 751, 843, 859, 892, 952], "q = (1/2, 0, 1/2)": [32, 38, 50, 54, 57, 61, 68, 70, 91, 98, 130, 131, 145, 163, 202, 212, 258, 259, 267, 284, 298, 311, 317, 381, 386, 465, 499, 561, 573, 593, 615, 647, 746, 749, 799, 836, 869, 891, 938], "q = (1/2, 1/2, 0)": [38, 46, 47, 52, 53, 70, 71, 88, 98, 113, 116, 139, 152, 178, 185, 212, 225, 242, 276, 292, 299, 301, 340, 372, 414, 437, 499, 572, 577, 596, 606, 644, 746, 748, 801, 837, 874, 883, 940]}, "dispersion_cm-1": {"(ζ, 0, 0)": {"ζ = 0": [0, 0, 0, 23, 37, 52, 53, 56, 75, 77, 90, 120, 129, 140, 171, 199, 245, 268, 280, 288, 296, 305, 335, 355, 413, 503, 509, 546, 554, 597, 602, 657, 734, 754, 796, 845, 875, 878, 940], "ζ = 1/2*": [38, 49, 50, 55, 58, 59, 71, 89, 102, 111, 122, 125, 168, 173, 187, 210, 224, 242, 277, 288, 296, 311, 329, 381, 407, 444, 496, 565, 582, 590, 611, 647, 744, 749, 799, 840, 870, 888, 938], "ζ = 1": [29, 31, 36, 44, 45, 53, 63, 63, 65, 75, 106, 122, 122, 138, 151, 186, 235, 258, 272, 299, 301, 348, 357, 357, 373, 439, 543, 552, 556, 571, 624, 682, 735, 736, 751, 843, 859, 892, 952]}, "(0, ζ, 0)": {"ζ = 0": [0, 0, 0, 22, 37, 52, 53, 54, 75, 81, 94, 122, 123, 140, 171, 199, 245, 268, 279, 288, 300, 305, 335, 355, 374, 503, 510, 546, 554, 597, 641, 657, 734, 737, 754, 815, 877, 878, 965], "ζ = 1/2*": [25, 29, 35, 37, 50, 52, 52, 62, 74, 76, 81, 121, 123, 140, 175, 177, 251, 265, 275, 276, 308, 326, 346, 362, 369, 461, 543, 544, 556, 583, 628, 673, 735, 736, 754, 828, 870, 886, 958], "ζ = 1": [29, 31, 36, 44, 45, 53, 63, 63, 65, 75, 106, 122, 122, 138, 151, 186, 235, 258, 272, 299, 301, 348, 357, 357, 373, 439, 543, 552, 556, 571, 624, 682, 735, 736, 751, 843, 859, 892, 952]}, "(0, 0, ζ)": {"ζ = 0": [0, 0, 0, 22, 37, 53, 54, 55, 77, 81, 85, 120, 122, 141, 171, 200, 245, 268, 279, 290, 296, 305, 335, 374, 387, 503, 509, 546, 554, 597, 602, 666, 734, 737, 796, 847, 875, 878, 940], "ζ = 1/2*": [20, 29, 35, 45, 49, 52, 62, 65, 71, 91, 108, 121, 130, 133, 143, 204, 234, 242, 277, 286, 292, 339, 354, 363, 384, 469, 524, 548, 551, 593, 613, 676, 735, 736, 779, 841, 864, 887, 946], "ζ = 1": [29, 31, 36, 44, 45, 53, 63, 63, 65, 75, 106, 122, 122, 138, 151, 186, 235, 258, 272, 299, 301, 348, 357, 357, 373, 439, 543, 552, 556, 571, 624, 682, 735, 736, 751, 843, 859, 892, 952]}}, "density_of_states": {"bin_width_cm-1": 50, "percent_of_modes": [8, 17, 10, 6, 4, 9, 6, 5, 2, 2, 3, 7, 3, 2, 5, 3, 3, 5, 2, 1]}, "mean_frequency_cm-1": 360, "mean_frequency_by_element_cm-1": {"Cs": 57, "Al": 479, "As": 237, "O": 448}, "debye_temperature_of_the_mean_frequency_K": 691, "widest_gap_cm-1": 52, "branch_groups": [{"branches": 32, "range_cm-1": [0, 682], "kinetic_energy_percent": {"O": 48, "Cs": 19, "As": 18, "Al": 16}}, {"branches": 3, "range_cm-1": [734, 802], "kinetic_energy_percent": {"O": 81, "Al": 15}}, {"branches": 1, "range_cm-1": [815, 847], "kinetic_energy_percent": {"O": 84, "Al": 11}}, {"branches": 2, "range_cm-1": [859, 892], "kinetic_energy_percent": {"O": 85, "Al": 12}}, {"branches": 1, "range_cm-1": [937, 965], "kinetic_energy_percent": {"O": 77, "Al": 22}}], "zero_point_energy_meV_per_atom": 67.0, "vibrational_free_energy_meV_per_atom": {"50 K": 66, "100 K": 62, "200 K": 47, "298 K": 25, "600 K": -80, "1000 K": -274}, "vibrational_entropy_J_per_K_mol_atoms": {"50 K": 4.4, "100 K": 9.9, "200 K": 18.8, "298 K": 25.6, "600 K": 40.2, "1000 K": 52.2}, "isochoric_heat_capacity_J_per_K_mol_atoms": {"50 K": 6.1, "100 K": 10.2, "200 K": 15.4, "298 K": 18.7, "600 K": 22.8, "1000 K": 24.1}, "isochoric_specific_heat_at_298_K_J_per_g_K": 0.417, "mean_on_site_force_constant_N_per_m": {"Cs": 29, "Al": 452, "As": 447, "O": 262}, "rms_displacement_along_one_axis_at_298_K_Å": null, "rms_displacement_along_one_axis_at_0_K_Å": null, "rms_displacement_by_axis_at_298_K_Å": null}, "ground_state": {"method": "r²SCAN", "program": "dft", "energy_above_hull_meV_per_atom": 0, "magnetic_order": "none"}, "notes_on_the_results": {"notes": ["The zone's boundary is listed only where a wave doubles the cell. The softest mode there has 41% of its kinetic energy on O, 28% on As and 24% on Cs, and moves the atoms mostly along a. O moves furthest.", "A mode at Γ or on the zone's boundary is too soft, beside the calculation's noise, to be sure of its frequency or that it's real, so the displacements are unsettled and may be far off, and the sums at 50 to 200 K are less sure than the rest."]}, "run_times": {"this_property": ["r²SCAN single point, 25 runs (13 atoms, 64 k-points): 11 to 21 s each on 4 vCPUs (AMD EPYC), summing to 7.0 min.", "r²SCAN single point, 77 runs (26 atoms, 32 k-points): 7 to 16 s each on 16 vCPUs, summing to 15 min.", "r²SCAN DFPT permittivity and Born charges with their ground state (13 atoms, 45 k-points, further k-points of its own for the field's response): 13 s on 16 vCPUs (AMD EPYC).", "phonopy, phonon spectrum and thermal properties from given force constants (13 atoms): 3 s on 4 vCPUs (AMD EPYC).", "phonopy, phonon density of states from given force constants (13 atoms): 2 s on 4 vCPUs (AMD EPYC).", "phonopy, phonon dispersion from given force constants (13 atoms): 2 s on 4 vCPUs (AMD EPYC).", "Together these used 4.5 vCPU-hours."]}}